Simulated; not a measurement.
{"title": "Selective deposition: Mo(CO)₆ [hexacarbonylmolybdenum] on a layer of the inhibitor triazole [1,2,4-triazole] on amorphous Si₃N₄ with 4.3 NH₂ and 4.3 NH per nm²", "layer": {"each_molecule_binds_by": "triazole + NH₂* → C₂H₂N₃* + NH₃", "molecules_in_the_full_cell": 4, "molecules_per_nm2": 3.4, "note": "The layer is taken as given here, whether or not it would form and last at a process's temperature."}, "notation": "A star marks what is bound to the surface, and an inhibitor's group is written as its formula in square brackets.", "series": [{"series": "Selective deposition: Mo(CO)₆ [hexacarbonylmolybdenum] on a layer of triazole [1,2,4-triazole] on each surface", "what_changes": "the surface"}, {"series": "Selective deposition: each precursor on a layer of triazole [1,2,4-triazole] on amorphous Si₃N₄ with 4.3 NH₂ and 4.3 NH per nm²", "what_changes": "the precursor"}, {"series": "Selective deposition: Mo(CO)₆ [hexacarbonylmolybdenum] on a layer of each inhibitor on amorphous Si₃N₄ with 4.3 NH₂ and 4.3 NH per nm²", "what_changes": "the inhibitor"}], "method": {"slab": "The slab was cut from a glass that learned NEP potentials quenched from the melt, and that r²SCAN+rVV10 relaxed to zero stress. Its lower part is held, and the cut bonds there are capped with H. The learned PET-MAD-S 1.6 annealed both the glass and the slab's top, and r²SCAN+rVV10 then chose among several forms. Learned potentials proposed the layer's packing. For this record DFT relaxed all but the 39 held atoms of the slab's 121 (Si₃₁C₈H₂₈N₅₄), in a periodic cell of 10.73 by 10.87 Å at 87° (1.16 nm²) that is 30 Å high. Those atoms and that height are the full layer's.", "dft": "Plane-wave PAW DFT, with a cutoff of 540 eV (around which the plane waves fade out), the Γ point alone, Gaussian smearing of 0.01 eV and a dipole correction. Each gas is one molecule in a box, at the same cutoff. Structures were converged on r²SCAN+rVV10's own forces, to 0.05 eV/Å, or at worst 0.1, unless a doubt says otherwise, by our optimiser, in which a learned potential only chooses the next point. Each energy is then a single point with a search for lower electronic states, magnetic ones included. The values in HSE06-D3(BJ), optB88-vdW, rev-vdW-DF2 and ωB97M-V are such single points on r²SCAN+rVV10's structures, and not those methods' own minima or saddles.", "search": "The structures were proposed by the potential PET-MAD (PET-MAD-S 1.6, learned from r²SCAN without spin), with D3(BJ) added. For binding, the whole precursor was dropped on the layer from up to 32 starts, and the lowest were briefly annealed with the layer. A reaction's own start counts as bound too, unless the potential's way in to it has a hump that would hinder it. A lower start behind such a hump is noted, or listed as a reaction if it binds by over 1.8 eV. Each search's energies count from the lowest, in DFT, of a few forms of the layer alone, among them any lower one that it had itself made. These reactions were searched, unless a note says otherwise: the sort that is fastest on the clean face and up to two others, at the roomiest places that the layer leaves, and the likeliest of a few sorts of attack on the inhibitor. For each, the precursor was lowered into the layer from up to 32 starts, held with its bonds half made, and annealed. The lowest structures were climbed to saddles, or scanned along those bonds. Where the top was low, the precursor was also drawn back out by stages, to look for a higher point on its way in. DFT then converged the best path's top and its products, but didn't follow the path between them. A saddle has a negative curvature in DFT along the reacting bonds, and may have soft unstable motions besides. Where none was reached, the top is a structure that springs held, without the springs' energy, which can lie above or below the true saddle. Where the way in has a top too, the values are for the one whose free energy at 500 K is estimated to be higher, and each rate takes whichever is higher by its own method and temperature. A second learned potential also annealed some of the best structures, and its structure is used where DFT found that clearly lower. A lower pose or path, or another reaction altogether, may exist.", "warnings": "The optimiser's points go through the program's interface for dynamics, which can warn of a trajectory's energy whenever the search jumps to an unrelated structure. A real change of electronic state at a given structure shows against its single point, and is then listed as a doubt.", "states": "All of these are r²SCAN+rVV10's, unless a key names another method. An atom's number is its place in the cell, and a bonded neighbour is any atom within about 1.3 times the sum of the covalent radii, which at a saddle can be a mere contact. Energies count from the surface before the step, with any arriving gas far away. A slab's gap and edges are those of the whole thin slab at its k-points, surface states and underside included, so they aren't the material's own. The dipole is the whole cell's, and is positive where its positive end is on top. The room above a site is the mean distance to the inhibitors' nearest heavy atom from points 1.5, 3 and 4.5 Å above it, each counted up to 6 Å. Positions are those of the precursor and the atoms that hold it, with the vacuum along +z.", "rates": "Rates are by transition-state theory, from each named method's energies on r²SCAN+rVV10's structures, with a value for each temperature. The spread is the range of the methods' logarithms. rev-vdW-DF2 and optB88-vdW are close kin, so their agreement shows little. Gases are ideal, with their translation, rigid rotation, symmetry number and spin. Calculated vibrations are r²SCAN+rVV10's harmonic ones, of the whole molecule and of the surface's light atoms that it engages. A small imaginary one counts as real, and any under 50 cm⁻¹ is raised to that. Estimated vibrations come from a rule of ours, which turns a gas's rigid motions into soft vibrations and is fitted to calculated ones, so their prefactors are only typical ones. On 919 calculated states, most of them outside that fit, it misses the free energy's thermal part by 12% on average (about 13-fold in a rate at 280 °C), and by far more with bulky ligands, so it's shifted to match a like calculated state where there is one. For a bulky precursor that is bonded or reacting on an insulator's layer, that shift instead comes from fits of ours to how tightly its structure is held, made on about 4,000 calculated states. With each face left out in turn, they miss those states' thermal part by 5% on average (about threefold in a rate at 250 °C). They're less sure in the most crowded states, and at a top that is no saddle. Every site is taken to cover 0.2 nm², to match the calculated one, to ignore its neighbours and to trap each molecule that strikes it while it's empty. Desorption follows from that by detailed balance. “At once” marks a constant over kT/h, about 10¹³ s⁻¹, where this theory fails and no spread is given. A reaction's rate is how fast an unreacted site is converted for good, if that were its only reaction. A product can fall back until its by-product leaves, or until a further step uses it up, which is assumed to take a second. Only the time that a site spends unreacted is counted, so a rate can exceed that step's. The rate includes the wait for a molecule, so it can't exceed the collisions, and methods that all reach that limit may still differ on the barrier. Tunnelling, other conformers and a weakly bound molecule's free gliding are left out, so the spread isn't the whole error. These are single steps on an ideal face, and not rates of growth."}, "known_errors": ["This method's transition states missed our check against measurements: r²SCAN+rVV10 put 18 of 19, mostly of small molecules on silicon and metals, lower against the gas than experiments do, and was off by 0.38 eV on average (76% of their mean size, or 3.7 decades in a rate at 250 °C), and rev-vdW-DF2 by 0.30 eV (59%). A second check judged r²SCAN+rVV10's mean errors by pass marks that we fixed beforehand. Its measurements are mostly of small molecules, and its desorptions mostly of weakly bound ones, near 200 K. The 55 free-energy barriers to desorption from metals were 22% off, mostly too high, which passes, but is no better than guessing one value for all (rev-vdW-DF2 was 30% off, mostly too low, and misses). Without Au and Ag r²SCAN+rVV10's error is 32%, which would miss. The 31 on bare oxides and graphite were 18% off, which passes (rev-vdW-DF2 was 29% off, and misses). The 20 prefactors of desorption were 1.5 decades off, mostly too high, which only just passes, but is no better than guessing one value for all. The 16 free-energy barriers to a first reaction on metals were 26% off, mostly too low, which misses (rev-vdW-DF2 was 26% off, mostly too low, and misses). The 14 free-energy barriers to a layer's decomposition on metals were 51% off, mostly too high, which misses, and is no better than guessing one value for all (rev-vdW-DF2 was 50% off, and misses). The worst was four times too high, in a perfect layer that left its fragments no free site, and 3 more layers gave no value. The 10 chances that a precursor reacts at a collision were 4.2 decades off, too high in 8, which misses, and is no better than guessing one value for all (rev-vdW-DF2 was 4.0 decades off, too high in 8, and misses). About half of those references are our estimates from the dose that saturates a face, whereas the calculation is for its best site. The 12 chances that H₂ or CH₄ reacts at a collision with a metal were 1.6 decades off, too high in 12, which passes (rev-vdW-DF2 was 1.0 decades off, too high in 10, and passes). The 43 full layers' densities were 27% off, which misses. On metals the outcome was right for 42 of 43 molecules that react on heating, and 18 of 27 that leave whole, which misses. Another 5 of its slowest cases hadn't ended. No rate was checked for a precursor of Mo, Ru or Hf, on a native oxide, or for any precursor on a layer.", "The layer is one packing in a small periodic cell, on an ideal slab, and a missing molecule repeats in every cell. A real layer has a range of gaps, and boundaries and dirt, and can spread aside to make room. A co-reactant can also change it, as by hydrolysing a silane's remaining ligands. So these numbers don't say whether a real film grows. No barrier in a layer has been checked against a measurement.", "Forty cases on layers were searched again, from another seed and with twice the effort. In r²SCAN+rVV10, 76 bound states moved by 0.06 eV on average (5% of the binding), and three were lower by 0.2 to 0.9 eV. 126 reactions' tops moved by 0.15 eV (13% of their mean distance from the gas's level): 12 were lower by 0.2 to 1.3 eV, and 14 higher by 0.2 to 1.0. So the fastest rate at 250 °C moved over a hundredfold on 17 of 75 faces. Both searches share their potentials and their rules for sites, and can miss the same path.", "Outside the rates, energies are electronic ones, extrapolated to no smearing, with no zero-point, thermal or entropy terms and no spin–orbit coupling. They hold for this slab and coverage, and the slab's size wasn't varied for this case.", "These are calculated steps on ideal slabs, and no forecast of whether or where a film grows, even where the methods agree. A rule that we built on such steps called 22 of 50 published cases of selective deposition rightly (44%), where always saying “no selectivity” gets 25.", "The Si₃N₄ slab isn't in its lowest form. The values here count from the slab as it was prepared, unless they say otherwise."], "doubts": ["This is one patch of 1.2 nm² of one glass, whose sites differ from each other and from other patches'. Its top has tetrahedra that share an edge, which may be unusually reactive."], "on_the_full_layer": {"the_layer_alone": {"room_above_the_roomiest_site_Å": 3.4, "gap_eV": {"r²SCAN+rVV10": 4.05, "HSE06-D3(BJ)": 4.98}, "band_edges_from_the_vacuum_eV": {"r²SCAN+rVV10": {"highest_filled": -6.67, "lowest_empty": -2.62}, "HSE06-D3(BJ)": {"highest_filled": -7.32, "lowest_empty": -2.34}}, "dipole_e_Å": -0.9}, "binding": {"value": {"quantity": "adsorption energy of the whole precursor, which is negative where it binds", "eV": {"r²SCAN+rVV10": -0.66, "HSE06-D3(BJ)": -0.68, "optB88-vdW": -0.8, "rev-vdW-DF2": -0.53, "ωB97M-V": -0.75}, "agreement": "The slab's 5 methods with dispersion agree on the sign, and span 0.27 eV, or 41% of r²SCAN+rVV10's value."}, "held_by": "no bond or hydrogen bond, going by distances", "shortest_distances_Å": {"its O to the face's Si": 3.15}, "height_of_its_Mo_above_the_undisturbed_layer's_highest_heavy_atom_Å": 1.5, "bader_charge_of_the_bound_molecule_e": -0.03}, "reactions": [{"sort": "loss of its CO to the gas", "equation": "Mo(CO)₆ → Mo(CO)₅* + CO", "outcome": "DFT converged a saddle, which in the learned potential leads from the whole precursor to the products. On the way in between the inhibitors, the potential found no hump that lay above both its own top of the reaction and a level 1.1 eV under the gas.", "values": [{"quantity": "energy of the saddle, from the layer and the gas apart", "eV": {"r²SCAN+rVV10": 1.07, "HSE06-D3(BJ)": 1.08, "optB88-vdW": 0.94, "rev-vdW-DF2": 1.32, "ωB97M-V": 0.83}, "agreement": "The slab's 5 methods with dispersion agree on the sign, and span 0.49 eV, or 46% of r²SCAN+rVV10's value."}, {"quantity": "barrier, from the bound precursor to the saddle", "eV": {"r²SCAN+rVV10": 1.73, "HSE06-D3(BJ)": 1.76, "optB88-vdW": 1.74, "rev-vdW-DF2": 1.85, "ωB97M-V": 1.58}, "agreement": "The slab's 5 methods with dispersion span 0.27 eV, or 16% of r²SCAN+rVV10's value."}, {"quantity": "that top less the same reaction's on the clean face, each from its own reactants apart, in its own cell and at its own best site, which needn't be the same one", "eV": {"r²SCAN+rVV10": 0.53, "HSE06-D3(BJ)": 0.6, "optB88-vdW": 0.51, "rev-vdW-DF2": 0.66, "ωB97M-V": 0.27}, "agreement": "The slab's 5 methods with dispersion agree on the sign, and span 0.39 eV, or 74% of r²SCAN+rVV10's value."}, {"quantity": "reaction energy with all the products on the surface, from the layer and the gas apart", "eV": {"r²SCAN+rVV10": 0.82, "HSE06-D3(BJ)": 0.8, "optB88-vdW": 0.7, "rev-vdW-DF2": 1.06, "ωB97M-V": 0.56}, "agreement": "The slab's 5 methods with dispersion agree on the sign, and span 0.50 eV, or 61% of r²SCAN+rVV10's value."}, {"quantity": "reaction energy with its last product in the gas, from the layer and the gas apart", "eV": {"r²SCAN+rVV10": 0.96, "HSE06-D3(BJ)": 0.96, "optB88-vdW": 0.88, "rev-vdW-DF2": 1.19, "ωB97M-V": 0.71}, "agreement": "The slab's 5 methods with dispersion agree on the sign, and span 0.48 eV, or 50% of r²SCAN+rVV10's value."}], "states": [{"state": "the reaction's top", "energy_eV": 1.07, "lengths_Å": {"Mo122–N72": 3.04, "Mo122–C123": 3.47}, "height_of_its_Mo_above_the_undisturbed_layer's_highest_heavy_atom_Å": 0.0, "bonded_neighbours_Å": {"N72": "H90 1.02, Si69 1.76, Si59 1.77", "Mo122": "C133 1.93, C125 2.01, C127 2.04, C129 2.06, C131 2.06", "C123": "O124 1.13"}, "bader_charges_e": {"N72": -1.95, "Mo122": 1.39, "C123": 1.17}, "gap_eV": {"r²SCAN+rVV10": 2.59, "HSE06-D3(BJ)": 3.32}, "dipole_e_Å": -1.3}, {"state": "the products on the surface", "energy_eV": 0.82, "lengths_Å": {"Mo122–N72": 2.44, "Mo122–C123": 5.94}, "height_of_its_Mo_above_the_undisturbed_layer's_highest_heavy_atom_Å": -0.6, "bonded_neighbours_Å": {"N72": "H90 1.02, Si69 1.78, Si59 1.80, Mo122 2.44", "Mo122": "C133 1.96, C125 2.00, C127 2.02, C131 2.05, C129 2.06, N72 2.44", "C123": "O124 1.13"}, "bader_charges_e": {"N72": -1.93, "Mo122": 1.44, "C123": 1.21}, "gap_eV": {"r²SCAN+rVV10": 2.79, "HSE06-D3(BJ)": 3.47}, "dipole_e_Å": -1.42}, {"state": "the surface without what leaves", "energy_eV": 0.96, "lengths_Å": {"Mo122–N72": 2.44}, "height_of_its_Mo_above_the_undisturbed_layer's_highest_heavy_atom_Å": -0.6, "bonded_neighbours_Å": {"N72": "H90 1.02, Si69 1.78, Si59 1.80, Mo122 2.44", "Mo122": "C133 1.96, C125 2.00, C127 2.03, C131 2.05, C129 2.06, N72 2.44"}, "bader_charges_e": {"N72": -1.93, "Mo122": 1.44}, "gap_eV": {"r²SCAN+rVV10": 2.78, "HSE06-D3(BJ)": 3.46}, "dipole_e_Å": -1.43}]}, {"sort": "a reaction in which the face's Si–N bond parts", "equation": "Mo(CO)₆ → MoC₆O₆(NH₂)*, with what it took from the face in brackets", "outcome": "DFT converged a saddle, which in the learned potential leads from the whole precursor to the products. On the way in between the inhibitors, the potential found no hump that lay above both its own top of the reaction and a level 1.1 eV under the gas.", "values": [{"quantity": "energy of the saddle, from the layer and the gas apart", "eV": {"r²SCAN+rVV10": 1.29, "HSE06-D3(BJ)": 1.31, "optB88-vdW": 1.21, "rev-vdW-DF2": 1.43, "ωB97M-V": 1.41}, "agreement": "The slab's 5 methods with dispersion agree on the sign, and span 0.22 eV, or 17% of r²SCAN+rVV10's value."}, {"quantity": "barrier, from the bound precursor to the saddle", "eV": {"r²SCAN+rVV10": 1.95, "HSE06-D3(BJ)": 1.99, "optB88-vdW": 2.01, "rev-vdW-DF2": 1.96, "ωB97M-V": 2.16}, "agreement": "The slab's 5 methods with dispersion span 0.21 eV, or 11% of r²SCAN+rVV10's value."}, {"quantity": "that top less the same reaction's on the clean face, each from its own reactants apart, in its own cell and at its own best site, which needn't be the same one", "eV": {"r²SCAN+rVV10": 0.29, "HSE06-D3(BJ)": 0.43, "optB88-vdW": 0.31, "rev-vdW-DF2": 0.39, "ωB97M-V": 0.25}, "agreement": "The slab's 5 methods with dispersion agree on the sign, and span 0.18 eV, or 62% of r²SCAN+rVV10's value."}, {"quantity": "reaction energy with all the products on the surface, from the layer and the gas apart", "eV": {"r²SCAN+rVV10": -0.41, "HSE06-D3(BJ)": -0.39, "optB88-vdW": -0.43, "rev-vdW-DF2": -0.15, "ωB97M-V": -0.24}, "agreement": "The slab's 5 methods with dispersion agree on the sign, and span 0.28 eV, or 68% of r²SCAN+rVV10's value."}], "states": [{"state": "the reaction's top", "energy_eV": 1.29, "lengths_Å": {"O126–Si59": 2.23, "C125–N72": 1.5, "Si59–N72": 1.94}, "height_of_its_Mo_above_the_undisturbed_layer's_highest_heavy_atom_Å": 0.3, "bonded_neighbours_Å": {"Si59": "N55 1.70, N50 1.71, N49 1.76, N72 1.94, O126 2.23, Si69 2.47", "N72": "H90 1.02, C125 1.50, Si69 1.84, Si59 1.94", "C125": "O126 1.25, N72 1.50, Mo122 2.20", "O126": "C125 1.25, Si59 2.23"}, "bader_charges_e": {"Si59": 3.17, "N72": -1.67, "C125": 0.9, "O126": -1.29}, "gap_eV": {"r²SCAN+rVV10": 2.69, "HSE06-D3(BJ)": 3.28}, "dipole_e_Å": -1.53}, {"state": "the products on the surface", "energy_eV": -0.41, "lengths_Å": {"O126–Si59": 1.67, "C125–N72": 1.34, "Si59–N72": 2.98}, "height_of_its_Mo_above_the_undisturbed_layer's_highest_heavy_atom_Å": 0.4, "bonded_neighbours_Å": {"Si59": "O126 1.67, N55 1.68, N50 1.70, N49 1.71", "N72": "H90 1.01, C125 1.34, Si69 1.77", "C125": "O126 1.34, N72 1.34, Mo122 2.22", "O126": "C125 1.34, Si59 1.67"}, "bader_charges_e": {"Si59": 3.24, "N72": -1.62, "C125": 1.01, "O126": -1.45}, "gap_eV": {"r²SCAN+rVV10": 2.9, "HSE06-D3(BJ)": 3.44}, "dipole_e_Å": -1.52}]}, {"sort": "an attack at a lone pair of the inhibitor's N", "equation": "[C₂H₂N₃]* + Mo(CO)₆ → [C₂H₂N₃]Mo(CO)₅* + CO", "outcome": "DFT converged a saddle, which in the learned potential leads from the whole precursor to the products. On the way in between the inhibitors, the potential found no hump that lay above both its own top of the reaction and a level 1.1 eV under the gas.", "values": [{"quantity": "energy of the saddle, from the layer and the gas apart", "eV": {"r²SCAN+rVV10": 0.64, "HSE06-D3(BJ)": 0.63, "optB88-vdW": 0.47, "rev-vdW-DF2": 0.76, "ωB97M-V": 0.53}, "agreement": "The slab's 5 methods with dispersion agree on the sign, and span 0.29 eV, or 45% of r²SCAN+rVV10's value."}, {"quantity": "barrier, from the bound precursor to the saddle", "eV": {"r²SCAN+rVV10": 1.3, "HSE06-D3(BJ)": 1.31, "optB88-vdW": 1.27, "rev-vdW-DF2": 1.3, "ωB97M-V": 1.28}, "agreement": "The slab's 5 methods with dispersion span 0.04 eV, or 3% of r²SCAN+rVV10's value."}, {"quantity": "reaction energy with all the products on the surface, from the layer and the gas apart", "eV": {"r²SCAN+rVV10": -0.03, "HSE06-D3(BJ)": -0.11, "optB88-vdW": -0.23, "rev-vdW-DF2": 0.08, "ωB97M-V": -0.23}, "agreement": "The slab's 5 methods with dispersion disagree on the sign, and span 0.31 eV."}, {"quantity": "reaction energy with its last product in the gas, from the layer and the gas apart", "eV": {"r²SCAN+rVV10": 0.15, "HSE06-D3(BJ)": 0.08, "optB88-vdW": 0.0, "rev-vdW-DF2": 0.24, "ωB97M-V": -0.03}, "agreement": "The slab's 5 methods with dispersion lie on both sides of zero, and span 0.27 eV, or 180% of r²SCAN+rVV10's value."}], "states": [{"state": "the reaction's top", "energy_eV": 0.64, "lengths_Å": {"Mo122–N95": 2.85, "Mo122–C123": 2.85}, "height_of_its_Mo_above_the_undisturbed_layer's_highest_heavy_atom_Å": 1.1, "bonded_neighbours_Å": {"N95": "C96 1.32, C94 1.36", "Mo122": "C133 1.94, C127 2.02, C125 2.05, C131 2.06, C129 2.07", "C123": "O124 1.13"}, "bader_charges_e": {"N95": -1.23, "Mo122": 1.45, "C123": 1.14}, "gap_eV": {"r²SCAN+rVV10": 2.54, "HSE06-D3(BJ)": 3.26}, "dipole_e_Å": -1.08}, {"state": "the products on the surface", "energy_eV": -0.03, "lengths_Å": {"Mo122–N95": 2.29, "Mo122–C123": 4.9}, "height_of_its_Mo_above_the_undisturbed_layer's_highest_heavy_atom_Å": 0.7, "bonded_neighbours_Å": {"N95": "C96 1.33, C94 1.36, Mo122 2.29", "Mo122": "C133 1.98, C127 2.01, C125 2.04, C129 2.06, C131 2.06, N95 2.29", "C123": "O124 1.13"}, "bader_charges_e": {"N95": -1.28, "Mo122": 1.46, "C123": 1.22}, "gap_eV": {"r²SCAN+rVV10": 2.95, "HSE06-D3(BJ)": 3.65}, "dipole_e_Å": -1.26}, {"state": "the surface without what leaves", "energy_eV": 0.15, "lengths_Å": {"Mo122–N95": 2.29}, "height_of_its_Mo_above_the_undisturbed_layer's_highest_heavy_atom_Å": 0.7, "bonded_neighbours_Å": {"N95": "C96 1.33, C94 1.36, Mo122 2.29", "Mo122": "C133 1.98, C127 2.01, C125 2.04, C131 2.06, C129 2.06, N95 2.29"}, "bader_charges_e": {"N95": -1.28, "Mo122": 1.46}, "gap_eV": {"r²SCAN+rVV10": 2.95, "HSE06-D3(BJ)": 3.65}, "dipole_e_Å": -1.25}], "positions_Å": {"the reaction's top": "C94 0.75 5.52 15.90; N95 2.01 6.00 15.87; C96 2.42 5.68 14.65; Mo122 2.62 7.83 17.97; C123 3.03 5.08 18.58; O124 3.45 4.45 19.42; C125 0.75 8.39 17.36; O126 -0.28 8.79 17.05; C127 3.41 8.46 16.23; O128 3.84 8.83 15.23; C129 1.79 7.34 19.80; O130 1.34 7.19 20.84; C131 4.51 7.56 18.73; O132 5.55 7.56 19.20; C133 2.80 9.62 18.69; O134 2.93 10.68 19.10"}}], "rates": {"celsius": [150, 250, 350], "gas_pressure_Pa": 10, "log10_collisions_with_a_site_per_second": [4.2, 4.2, 4.1], "the_whole_molecule": {"vibrations": "estimated", "entropy_of_adsorption_J_per_mol_K_at_250_C_and_1_bar": -162, "desorption": {"log10_prefactor_per_second_at_250_C": 16.4, "arrhenius_activation_energy_eV_at_250_C": {"r²SCAN+rVV10": 0.55, "rev-vdW-DF2": 0.42, "optB88-vdW": 0.69, "HSE06-D3(BJ)": 0.57, "ωB97M-V": 0.64}, "log10_rate_constant_per_second": {"r²SCAN+rVV10": [9.9, 11.1, 12.0], "rev-vdW-DF2": [11.4, 12.4, 13.0], "optB88-vdW": [8.2, 9.8, 10.9], "HSE06-D3(BJ)": [9.6, 11.0, 11.8], "ωB97M-V": [8.8, 10.3, 11.3], "spread": [3.2, 2.6, 2.1]}}, "log10_share_of_sites_taken_if_it_did_not_react": {"r²SCAN+rVV10": [-5.7, -7.0, -7.9], "rev-vdW-DF2": [-7.2, -8.2, -8.9], "optB88-vdW": [-4.0, -5.7, -6.7], "HSE06-D3(BJ)": [-5.4, -6.8, -7.7], "ωB97M-V": [-4.6, -6.1, -7.1], "spread": [3.2, 2.5, 2.2]}}, "reactions": [{"equation": "Mo(CO)₆ → Mo(CO)₅* + CO", "vibrations": "estimated", "over_its_transition_state_from_the_bound_molecule": {"log10_prefactor_per_second_at_250_C": 12.0, "log10_rate_constant_per_second": {"r²SCAN+rVV10": [-8.3, -4.5, -1.8], "rev-vdW-DF2": [-9.9, -5.7, -2.8], "optB88-vdW": [-8.5, -4.6, -1.9], "HSE06-D3(BJ)": [-8.8, -4.8, -2.1], "ωB97M-V": [-6.6, -3.1, -0.6], "spread": [3.3, 2.6, 2.2]}}, "log10_rate_per_site_per_second_if_it_were_the_only_reaction": {"r²SCAN+rVV10": [-14.0, -11.5, -9.7], "rev-vdW-DF2": [-17.0, -13.9, -11.7], "optB88-vdW": [-12.5, -10.3, -8.7], "HSE06-D3(BJ)": [-14.2, -11.6, -9.8], "ωB97M-V": [-11.2, -9.2, -7.8], "spread": [5.8, 4.7, 3.9]}}, {"equation": "Mo(CO)₆ → MoC₆O₆(NH₂)*, with what it took from the face in brackets", "vibrations": "estimated", "over_its_transition_state_from_the_bound_molecule": {"log10_prefactor_per_second_at_250_C": 11.3, "log10_rate_constant_per_second": {"r²SCAN+rVV10": [-11.8, -7.4, -4.4], "rev-vdW-DF2": [-11.9, -7.5, -4.4], "optB88-vdW": [-12.5, -7.9, -4.8], "HSE06-D3(BJ)": [-12.2, -7.8, -4.7], "ωB97M-V": [-14.3, -9.4, -6.1], "spread": [2.5, 2.0, 1.7]}}, "log10_rate_per_site_per_second_if_it_were_the_only_reaction": {"r²SCAN+rVV10": [-17.4, -14.3, -12.3], "rev-vdW-DF2": [-19.1, -15.7, -13.6], "optB88-vdW": [-16.5, -13.6, -11.7], "HSE06-D3(BJ)": [-17.7, -14.6, -12.4], "ωB97M-V": [-18.9, -15.5, -13.3], "spread": [2.6, 2.1, 1.9]}}, {"equation": "[C₂H₂N₃]* + Mo(CO)₆ → [C₂H₂N₃]Mo(CO)₅* + CO, where the inhibitor's group is in square brackets", "vibrations": "calculated and estimated", "over_its_transition_state_from_the_bound_molecule": {"log10_prefactor_per_second_at_250_C": 13.0, "arrhenius_activation_energy_eV_at_250_C": {"r²SCAN+rVV10": 1.28, "rev-vdW-DF2": 1.28, "optB88-vdW": 1.25, "HSE06-D3(BJ)": 1.29, "ωB97M-V": 1.26}, "log10_rate_constant_per_second": {"r²SCAN+rVV10": [-2.3, 0.7, 2.6], "rev-vdW-DF2": [-2.3, 0.7, 2.6], "optB88-vdW": [-1.9, 0.9, 2.9], "HSE06-D3(BJ)": [-2.4, 0.6, 2.6], "ωB97M-V": [-2.0, 0.8, 2.8], "spread": [0.5, 0.3, 0.3]}}, "log10_reverse_rate_constant_per_second": {"r²SCAN+rVV10": [4.7, 6.2, 7.2], "rev-vdW-DF2": [4.6, 6.1, 7.1], "optB88-vdW": [4.4, 6.0, 7.0], "HSE06-D3(BJ)": [3.9, 5.5, 6.7], "ωB97M-V": [3.7, 5.4, 6.6], "spread": [1.0, 0.8, 0.6]}, "desorption_of_its_by_product": "at once", "log10_chance_that_a_colliding_molecule_reacts_before_it_leaves": {"r²SCAN+rVV10": [-12.1, -10.5, -9.3], "rev-vdW-DF2": [-13.6, -11.7, -10.4], "optB88-vdW": [-10.1, -8.9, -8.0], "HSE06-D3(BJ)": [-12.0, -10.4, -9.3], "ωB97M-V": [-10.8, -9.4, -8.5], "spread": [3.5, 2.8, 2.4]}, "log10_rate_per_site_per_second_if_it_were_the_only_reaction": {"r²SCAN+rVV10": [-7.9, -6.3, -5.2], "rev-vdW-DF2": [-9.4, -7.6, -6.2], "optB88-vdW": [-5.9, -4.7, -3.9], "HSE06-D3(BJ)": [-7.8, -6.2, -5.1], "ωB97M-V": [-6.6, -5.3, -4.3], "spread": [3.5, 2.9, 2.3]}}]}}, "on_the_layer_with_one_molecule_missing": {"the_layer_alone": {"room_above_the_roomiest_site_Å": 4.1, "gap_eV": {"r²SCAN+rVV10": 4.15, "HSE06-D3(BJ)": 5.1}, "band_edges_from_the_vacuum_eV": {"r²SCAN+rVV10": {"highest_filled": -6.37, "lowest_empty": -2.22}, "HSE06-D3(BJ)": {"highest_filled": -7.02, "lowest_empty": -1.91}}, "dipole_e_Å": -0.7}, "binding": {"value": {"quantity": "adsorption energy of the whole precursor, which is negative where it binds", "eV": {"r²SCAN+rVV10": -0.72, "HSE06-D3(BJ)": -0.78, "optB88-vdW": -0.87, "rev-vdW-DF2": -0.61, "ωB97M-V": -0.79}, "agreement": "The slab's 5 methods with dispersion agree on the sign, and span 0.26 eV, or 36% of r²SCAN+rVV10's value."}, "held_by": "no bond or hydrogen bond, going by distances", "shortest_distances_Å": {"its O to the face's H": 2.37}, "height_of_its_Mo_above_the_undisturbed_layer's_highest_heavy_atom_Å": 1.2, "bader_charge_of_the_bound_molecule_e": -0.03}, "reactions": [{"sort": "loss of its CO to the gas", "equation": "Mo(CO)₆ → Mo(CO)₅* + CO", "outcome": "DFT converged a saddle, which in the learned potential leads from the whole precursor to the products. On the way in between the inhibitors, the potential found no hump that lay above both its own top of the reaction and a level 1.1 eV under the gas.", "values": [{"quantity": "energy of the saddle, from the layer and the gas apart", "eV": {"r²SCAN+rVV10": 0.91, "HSE06-D3(BJ)": 0.85, "optB88-vdW": 0.7, "rev-vdW-DF2": 1.05, "ωB97M-V": 0.8}, "agreement": "The slab's 5 methods with dispersion agree on the sign, and span 0.35 eV, or 38% of r²SCAN+rVV10's value."}, {"quantity": "barrier, from the bound precursor to the saddle", "eV": {"r²SCAN+rVV10": 1.63, "HSE06-D3(BJ)": 1.63, "optB88-vdW": 1.58, "rev-vdW-DF2": 1.65, "ωB97M-V": 1.59}, "agreement": "The slab's 5 methods with dispersion span 0.07 eV, or 4% of r²SCAN+rVV10's value."}, {"quantity": "that top less the same reaction's on the clean face, each from its own reactants apart, in its own cell and at its own best site, which needn't be the same one", "eV": {"r²SCAN+rVV10": 0.37, "HSE06-D3(BJ)": 0.36, "optB88-vdW": 0.27, "rev-vdW-DF2": 0.38, "ωB97M-V": 0.23}, "agreement": "The slab's 5 methods with dispersion agree on the sign, and span 0.15 eV, or 41% of r²SCAN+rVV10's value."}, {"quantity": "reaction energy with all the products on the surface, from the layer and the gas apart", "eV": {"r²SCAN+rVV10": 0.26, "HSE06-D3(BJ)": 0.13, "optB88-vdW": 0.05, "rev-vdW-DF2": 0.4, "ωB97M-V": 0.03}, "agreement": "The slab's 5 methods with dispersion agree on the sign, and span 0.37 eV, or 142% of r²SCAN+rVV10's value."}, {"quantity": "reaction energy with its last product in the gas, from the layer and the gas apart", "eV": {"r²SCAN+rVV10": 0.38, "HSE06-D3(BJ)": 0.25, "optB88-vdW": 0.2, "rev-vdW-DF2": 0.49, "ωB97M-V": 0.15}, "agreement": "The slab's 5 methods with dispersion agree on the sign, and span 0.34 eV, or 89% of r²SCAN+rVV10's value."}], "states": [{"state": "the reaction's top", "energy_eV": 0.91, "lengths_Å": {"Mo118–N94": 3.11, "Mo118–C119": 2.96}, "height_of_its_Mo_above_the_undisturbed_layer's_highest_heavy_atom_Å": -0.1, "bonded_neighbours_Å": {"N94": "H96 1.01, H95 1.01, Si62 1.73", "Mo118": "C129 1.94, C123 2.01, C127 2.04, C125 2.05, C121 2.07", "C119": "O120 1.13"}, "bader_charges_e": {"N94": -1.59, "Mo118": 1.42, "C119": 1.12}, "gap_eV": {"r²SCAN+rVV10": 2.48, "HSE06-D3(BJ)": 3.18}, "dipole_e_Å": -0.9}, {"state": "the products on the surface", "energy_eV": 0.26, "lengths_Å": {"Mo118–N94": 2.44, "Mo118–C119": 5.18}, "height_of_its_Mo_above_the_undisturbed_layer's_highest_heavy_atom_Å": -0.6, "bonded_neighbours_Å": {"N94": "H96 1.01, H95 1.02, Si62 1.76, Mo118 2.44", "Mo118": "C129 1.97, C123 2.01, C127 2.04, C121 2.05, C125 2.06, N94 2.44", "C119": "O120 1.13"}, "bader_charges_e": {"N94": -1.56, "Mo118": 1.42, "C119": 1.22}, "gap_eV": {"r²SCAN+rVV10": 2.87, "HSE06-D3(BJ)": 3.58}, "dipole_e_Å": -1.21}, {"state": "the surface without what leaves", "energy_eV": 0.38, "lengths_Å": {"Mo118–N94": 2.44}, "height_of_its_Mo_above_the_undisturbed_layer's_highest_heavy_atom_Å": -0.6, "bonded_neighbours_Å": {"N94": "H96 1.01, H95 1.02, Si62 1.76, Mo118 2.44", "Mo118": "C129 1.97, C123 2.01, C127 2.04, C121 2.06, C125 2.06, N94 2.44"}, "bader_charges_e": {"N94": -1.56, "Mo118": 1.42}, "gap_eV": {"r²SCAN+rVV10": 2.88, "HSE06-D3(BJ)": 3.59}, "dipole_e_Å": -1.2}]}, {"sort": "a reaction in which the face's Si–N bond parts", "equation": "Mo(CO)₆ → MoC₆O₆(NH₂)*, with what it took from the face in brackets", "outcome": "DFT converged a saddle, which in the learned potential leads from the whole precursor to the products. On the way in between the inhibitors, the potential found no hump that lay above both its own top of the reaction and a level 1.1 eV under the gas.", "values": [{"quantity": "energy of the saddle, from the layer and the gas apart", "eV": {"r²SCAN+rVV10": 1.33, "HSE06-D3(BJ)": 1.35, "optB88-vdW": 1.26, "rev-vdW-DF2": 1.46, "ωB97M-V": 1.46}, "agreement": "The slab's 5 methods with dispersion agree on the sign, and span 0.20 eV, or 15% of r²SCAN+rVV10's value."}, {"quantity": "barrier, from the bound precursor to the saddle", "eV": {"r²SCAN+rVV10": 2.05, "HSE06-D3(BJ)": 2.13, "optB88-vdW": 2.13, "rev-vdW-DF2": 2.07, "ωB97M-V": 2.25}, "agreement": "The slab's 5 methods with dispersion span 0.20 eV, or 10% of r²SCAN+rVV10's value."}, {"quantity": "that top less the same reaction's on the clean face, each from its own reactants apart, in its own cell and at its own best site, which needn't be the same one", "eV": {"r²SCAN+rVV10": 0.33, "HSE06-D3(BJ)": 0.47, "optB88-vdW": 0.35, "rev-vdW-DF2": 0.42, "ωB97M-V": 0.29}, "agreement": "The slab's 5 methods with dispersion agree on the sign, and span 0.18 eV, or 55% of r²SCAN+rVV10's value."}, {"quantity": "reaction energy with all the products on the surface, from the layer and the gas apart", "eV": {"r²SCAN+rVV10": -0.42, "HSE06-D3(BJ)": -0.38, "optB88-vdW": -0.43, "rev-vdW-DF2": -0.16, "ωB97M-V": -0.23}, "agreement": "The slab's 5 methods with dispersion agree on the sign, and span 0.27 eV, or 64% of r²SCAN+rVV10's value."}], "states": [{"state": "the reaction's top", "energy_eV": 1.33, "lengths_Å": {"O122–Si59": 2.19, "C121–N72": 1.49, "Si59–N72": 1.95}, "height_of_its_Mo_above_the_undisturbed_layer's_highest_heavy_atom_Å": 0.3, "bonded_neighbours_Å": {"Si59": "N55 1.71, N50 1.71, N49 1.76, N72 1.95, O122 2.19, Si69 2.48", "N72": "H90 1.02, C121 1.49, Si69 1.85, Si59 1.95", "C121": "O122 1.26, N72 1.49, Mo118 2.20", "O122": "C121 1.26, Si59 2.19"}, "bader_charges_e": {"Si59": 3.17, "N72": -1.67, "C121": 0.9, "O122": -1.3}, "gap_eV": {"r²SCAN+rVV10": 2.88, "HSE06-D3(BJ)": 3.55}, "dipole_e_Å": -1.35}, {"state": "the products on the surface", "energy_eV": -0.42, "lengths_Å": {"O122–Si59": 1.67, "C121–N72": 1.34, "Si59–N72": 3.0}, "height_of_its_Mo_above_the_undisturbed_layer's_highest_heavy_atom_Å": 0.3, "bonded_neighbours_Å": {"Si59": "O122 1.67, N55 1.69, N50 1.70, N49 1.71", "N72": "H90 1.01, C121 1.34, Si69 1.77", "C121": "O122 1.34, N72 1.34, Mo118 2.22", "O122": "C121 1.34, Si59 1.67"}, "bader_charges_e": {"Si59": 3.24, "N72": -1.62, "C121": 1.02, "O122": -1.45}, "gap_eV": {"r²SCAN+rVV10": 3.15, "HSE06-D3(BJ)": 3.67}, "dipole_e_Å": -1.32}]}, {"sort": "an attack at a lone pair of the inhibitor's N", "equation": "[C₂H₂N₃]* + Mo(CO)₆ → [C₂H₂N₃]Mo(CO)₅* + CO", "outcome": "DFT converged a saddle, which in the learned potential leads from the whole precursor to the products. On the way in between the inhibitors, the potential found no hump that lay above both its own top of the reaction and a level 1.1 eV under the gas.", "values": [{"quantity": "energy of the saddle, from the layer and the gas apart", "eV": {"r²SCAN+rVV10": 0.61, "HSE06-D3(BJ)": 0.61, "optB88-vdW": 0.45, "rev-vdW-DF2": 0.74, "ωB97M-V": 0.48}, "agreement": "The slab's 5 methods with dispersion agree on the sign, and span 0.29 eV, or 48% of r²SCAN+rVV10's value."}, {"quantity": "barrier, from the bound precursor to the saddle", "eV": {"r²SCAN+rVV10": 1.33, "HSE06-D3(BJ)": 1.39, "optB88-vdW": 1.33, "rev-vdW-DF2": 1.35, "ωB97M-V": 1.27}, "agreement": "The slab's 5 methods with dispersion span 0.12 eV, or 9% of r²SCAN+rVV10's value."}, {"quantity": "reaction energy with all the products on the surface, from the layer and the gas apart", "eV": {"r²SCAN+rVV10": -0.22, "HSE06-D3(BJ)": -0.28, "optB88-vdW": -0.43, "rev-vdW-DF2": -0.12, "ωB97M-V": -0.42}, "agreement": "The slab's 5 methods with dispersion agree on the sign, and span 0.31 eV, or 141% of r²SCAN+rVV10's value."}, {"quantity": "reaction energy with its last product in the gas, from the layer and the gas apart", "eV": {"r²SCAN+rVV10": 0.05, "HSE06-D3(BJ)": 0.01, "optB88-vdW": -0.08, "rev-vdW-DF2": 0.14, "ωB97M-V": -0.12}, "agreement": "The slab's 5 methods with dispersion disagree on the sign, and span 0.26 eV, about a value near zero."}], "states": [{"state": "the reaction's top", "energy_eV": 0.61, "lengths_Å": {"Mo118–N98": 2.94, "Mo118–C119": 2.87}, "height_of_its_Mo_above_the_undisturbed_layer's_highest_heavy_atom_Å": 1.1, "bonded_neighbours_Å": {"N98": "C99 1.33, C97 1.35", "Mo118": "C129 1.94, C127 2.01, C123 2.05, C125 2.05, C121 2.07", "C119": "O120 1.13"}, "bader_charges_e": {"N98": -1.23, "Mo118": 1.44, "C119": 1.16}, "gap_eV": {"r²SCAN+rVV10": 2.55, "HSE06-D3(BJ)": 3.28}, "dipole_e_Å": -0.86}, {"state": "the products on the surface", "energy_eV": -0.22, "lengths_Å": {"Mo118–N98": 2.26, "Mo118–C119": 5.7}, "height_of_its_Mo_above_the_undisturbed_layer's_highest_heavy_atom_Å": 0.7, "bonded_neighbours_Å": {"N98": "C99 1.33, C97 1.36, Mo118 2.26", "Mo118": "C129 1.99, C127 2.01, C125 2.04, C123 2.05, C121 2.06, N98 2.26", "C119": "O120 1.13"}, "bader_charges_e": {"N98": -1.28, "Mo118": 1.47, "C119": 1.2}, "gap_eV": {"r²SCAN+rVV10": 2.97, "HSE06-D3(BJ)": 3.68}, "dipole_e_Å": -1.0}, {"state": "the surface without what leaves", "energy_eV": 0.05, "lengths_Å": {"Mo118–N98": 2.26}, "height_of_its_Mo_above_the_undisturbed_layer's_highest_heavy_atom_Å": 0.6, "bonded_neighbours_Å": {"N98": "C99 1.33, C97 1.36, Mo118 2.26", "Mo118": "C129 1.99, C127 2.01, C125 2.04, C123 2.05, C121 2.06, N98 2.26"}, "bader_charges_e": {"N98": -1.29, "Mo118": 1.47}, "gap_eV": {"r²SCAN+rVV10": 2.99, "HSE06-D3(BJ)": 3.69}, "dipole_e_Å": -1.05}], "positions_Å": {"the reaction's top": "C97 0.61 5.67 15.83; N98 1.93 6.00 15.88; C99 2.38 5.59 14.70; Mo118 2.68 7.86 18.03; C119 3.42 5.09 18.01; O120 4.22 4.41 17.59; C121 1.91 7.21 19.83; O122 1.49 6.90 20.85; C123 0.80 8.43 17.46; O124 -0.23 8.85 17.16; C125 4.59 7.62 18.74; O126 5.64 7.65 19.19; C127 3.41 8.44 16.25; O128 3.80 8.75 15.21; C129 2.86 9.65 18.73; O130 3.00 10.72 19.14"}}], "rates": {"celsius": [150, 250, 350], "gas_pressure_Pa": 10, "log10_collisions_with_a_site_per_second": [4.2, 4.2, 4.1], "the_whole_molecule": {"vibrations": "estimated", "entropy_of_adsorption_J_per_mol_K_at_250_C_and_1_bar": -162, "desorption": {"log10_prefactor_per_second_at_250_C": 16.4, "arrhenius_activation_energy_eV_at_250_C": {"r²SCAN+rVV10": 0.61, "rev-vdW-DF2": 0.5, "optB88-vdW": 0.76, "HSE06-D3(BJ)": 0.67, "ωB97M-V": 0.68}, "log10_rate_constant_per_second": {"r²SCAN+rVV10": [9.2, 10.6, 11.5], "rev-vdW-DF2": [10.5, 11.6, 12.4], "optB88-vdW": [7.4, 9.1, 10.3], "HSE06-D3(BJ)": [8.5, 10.0, 11.0], "ωB97M-V": [8.3, 9.9, 10.9], "spread": [3.1, 2.5, 2.1]}}, "log10_share_of_sites_taken_if_it_did_not_react": {"r²SCAN+rVV10": [-5.0, -6.4, -7.4], "rev-vdW-DF2": [-6.3, -7.5, -8.3], "optB88-vdW": [-3.2, -5.0, -6.2], "HSE06-D3(BJ)": [-4.3, -5.8, -6.9], "ωB97M-V": [-4.1, -5.7, -6.8], "spread": [3.1, 2.5, 2.1]}}, "reactions": [{"equation": "Mo(CO)₆ → Mo(CO)₅* + CO", "vibrations": "calculated and estimated", "over_its_transition_state_from_the_bound_molecule": {"log10_prefactor_per_second_at_250_C": 12.4, "log10_rate_constant_per_second": {"r²SCAN+rVV10": [-6.9, -3.2, -0.7], "rev-vdW-DF2": [-7.1, -3.4, -0.9], "optB88-vdW": [-6.2, -2.7, -0.2], "HSE06-D3(BJ)": [-6.8, -3.2, -0.7], "ωB97M-V": [-6.4, -2.8, -0.4], "spread": [0.9, 0.7, 0.7]}}, "log10_rate_per_site_per_second_if_it_were_the_only_reaction": {"r²SCAN+rVV10": [-11.8, -9.6, -8.1], "rev-vdW-DF2": [-13.4, -10.9, -9.2], "optB88-vdW": [-9.4, -7.6, -6.4], "HSE06-D3(BJ)": [-11.1, -9.0, -7.6], "ωB97M-V": [-10.5, -8.5, -7.2], "spread": [4.0, 3.3, 2.8]}}, {"equation": "Mo(CO)₆ → MoC₆O₆(NH₂)*, with what it took from the face in brackets", "vibrations": "estimated", "over_its_transition_state_from_the_bound_molecule": {"log10_prefactor_per_second_at_250_C": 11.3, "log10_rate_constant_per_second": {"r²SCAN+rVV10": [-13.0, -8.3, -5.2], "rev-vdW-DF2": [-13.2, -8.5, -5.3], "optB88-vdW": [-13.9, -9.1, -5.8], "HSE06-D3(BJ)": [-13.9, -9.1, -5.8], "ωB97M-V": [-15.4, -10.3, -6.8], "spread": [2.4, 2.0, 1.6]}}, "log10_rate_per_site_per_second_if_it_were_the_only_reaction": {"r²SCAN+rVV10": [-17.9, -14.7, -12.6], "rev-vdW-DF2": [-19.5, -16.0, -13.8], "optB88-vdW": [-17.1, -14.1, -12.0], "HSE06-D3(BJ)": [-18.1, -14.9, -12.7], "ωB97M-V": [-19.5, -16.0, -13.7], "spread": [2.4, 1.9, 1.8]}}, {"equation": "[C₂H₂N₃]* + Mo(CO)₆ → [C₂H₂N₃]Mo(CO)₅* + CO, where the inhibitor's group is in square brackets", "vibrations": "calculated and estimated", "over_its_transition_state_from_the_bound_molecule": {"log10_prefactor_per_second_at_250_C": 12.9, "arrhenius_activation_energy_eV_at_250_C": {"r²SCAN+rVV10": 1.31, "rev-vdW-DF2": 1.33, "optB88-vdW": 1.31, "HSE06-D3(BJ)": 1.37, "ωB97M-V": 1.26}, "log10_rate_constant_per_second": {"r²SCAN+rVV10": [-2.7, 0.3, 2.3], "rev-vdW-DF2": [-3.0, 0.0, 2.1], "optB88-vdW": [-2.7, 0.3, 2.3], "HSE06-D3(BJ)": [-3.5, -0.4, 1.8], "ωB97M-V": [-2.1, 0.8, 2.7], "spread": [1.4, 1.2, 0.9]}}, "log10_reverse_rate_constant_per_second": {"r²SCAN+rVV10": [2.6, 4.5, 5.8], "rev-vdW-DF2": [2.2, 4.1, 5.5], "optB88-vdW": [1.9, 3.9, 5.3], "HSE06-D3(BJ)": [1.8, 3.8, 5.2], "ωB97M-V": [1.8, 3.8, 5.2], "spread": [0.8, 0.7, 0.6]}, "desorption_of_its_by_product": {"log10_prefactor_per_second_at_250_C": 14.5, "arrhenius_activation_energy_eV_at_250_C": {"r²SCAN+rVV10": 0.18, "rev-vdW-DF2": 0.16, "optB88-vdW": 0.25, "HSE06-D3(BJ)": 0.19, "ωB97M-V": 0.2}, "log10_rate_constant_per_second": {"r²SCAN+rVV10": [12.4, 12.8, 13.1], "rev-vdW-DF2": [12.6, 13.0, "at once"], "optB88-vdW": [11.5, 12.1, 12.5], "HSE06-D3(BJ)": [12.2, 12.7, 13.0], "ωB97M-V": [12.1, 12.6, 12.9], "spread": [1.1, 0.9, null]}}, "log10_chance_that_a_colliding_molecule_reacts_before_it_leaves": {"r²SCAN+rVV10": [-11.9, -10.3, -9.2], "rev-vdW-DF2": [-13.5, -11.6, -10.3], "optB88-vdW": [-10.1, -8.8, -8.0], "HSE06-D3(BJ)": [-11.9, -10.4, -9.2], "ωB97M-V": [-10.4, -9.1, -8.2], "spread": [3.4, 2.8, 2.3]}, "log10_rate_per_site_per_second_if_it_were_the_only_reaction": {"r²SCAN+rVV10": [-7.7, -6.2, -5.1], "rev-vdW-DF2": [-9.3, -7.5, -6.2], "optB88-vdW": [-5.9, -4.7, -3.9], "HSE06-D3(BJ)": [-7.7, -6.2, -5.1], "ωB97M-V": [-6.2, -4.9, -4.1], "spread": [3.4, 2.8, 2.3]}}]}}, "run_times": ["annealing of the layer with the learned potential PET-MAD and D3(BJ), 2 runs (117 to 121 atoms): 341 to 398 s each on 16 vCPUs (AMD EPYC).", "search for the precursor's poses on the layer with the learned potential PET-MAD and D3(BJ), 2 runs (130 to 134 atoms): 824 to 909 s each on 16 vCPUs (AMD EPYC).", "search for the precursor's reaction in the layer with the learned potential PET-MAD and D3(BJ), 6 runs (130 to 134 atoms): 1,505 to 2,855 s each on 16 vCPUs (AMD EPYC, Intel Xeon).", "r²SCAN+rVV10 relaxation of a molecule in the DFT code, with the learned potential PET-MAD choosing the steps, 2 runs (2 to 13 atoms): 14 to 85 s each on 8 vCPUs (AMD EPYC).", "r²SCAN+rVV10 single point of a molecule in the DFT code, with a search for lower electronic states, 2 runs (2 to 13 atoms): 18 to 46 s each on 8 vCPUs (AMD EPYC).", "r²SCAN+rVV10 relaxation, with the learned potential PET-MAD choosing the steps, 20 runs (117 to 134 atoms): 20 to 249 s each on 16 vCPUs (AMD EPYC, Intel Xeon).", "anneals by molecular dynamics, and relaxations with a learned potential, and not DFT, 10 runs (130 to 134 atoms): 113 to 232 s each on one shared H100.", "r²SCAN+rVV10 single point, with a search for lower electronic states, 21 runs (117 to 134 atoms): 72 to 335 s each on 16 vCPUs (AMD EPYC, Intel Xeon).", "r²SCAN+rVV10 search for a saddle in the DFT code, with the learned potential PET-MAD choosing the steps, 10 runs (130 to 134 atoms): 99 to 440 s each on 16 vCPUs (AMD EPYC, Intel Xeon).", "rev-vdW-DF2 single point, with a search for lower electronic states, 3 runs (117 to 121 atoms): 33 to 89 s each on 16 vCPUs (AMD EPYC, Intel Xeon).", "optB88-vdW single point, with a search for lower electronic states, 3 runs (117 to 121 atoms): 33 to 167 s each on 16 vCPUs (AMD EPYC, Intel Xeon).", "HSE06-D3(BJ) single point, with a search for lower electronic states, 3 runs (117 to 121 atoms): 121 to 197 s each on 16 vCPUs (AMD EPYC, Intel Xeon).", "ωB97M-V single point, with a search for lower electronic states, 3 runs (117 to 121 atoms): 400 to 1,416 s each on 16 vCPUs (AMD EPYC, Intel Xeon).", "rev-vdW-DF2 single point of a molecule in the DFT code, with a search for lower electronic states, 2 runs (2 to 13 atoms): 12 to 25 s each on 8 vCPUs (AMD EPYC).", "optB88-vdW single point of a molecule in the DFT code, with a search for lower electronic states, 2 runs (2 to 13 atoms): 10 to 25 s each on 8 vCPUs (AMD EPYC).", "HSE06-D3(BJ) single point of a molecule in the DFT code, with a search for lower electronic states (13 atoms): 9 s on one H200.", "ωB97M-V single point of a molecule in the DFT code, with a search for lower electronic states (13 atoms): 17 s on one H200.", "HSE06-D3(BJ) single point of a molecule in the DFT code, with a search for lower electronic states (2 atoms): 11 s on 8 vCPUs (AMD EPYC).", "ωB97M-V single point of a molecule in the DFT code, with a search for lower electronic states (2 atoms): 28 s on 8 vCPUs (AMD EPYC).", "rev-vdW-DF2 single points on 9 structures in the DFT code, with a search for lower electronic states, 2 runs (130 to 134 atoms): 446 to 916 s each on 16 vCPUs (Intel Xeon).", "optB88-vdW single points on 9 structures in the DFT code, with a search for lower electronic states, 2 runs (130 to 134 atoms): 570 to 872 s each on 16 vCPUs (AMD EPYC, Intel Xeon).", "HSE06-D3(BJ) single points on 9 structures in the DFT code, with a search for lower electronic states, 2 runs (130 to 134 atoms): 1,681 to 4,077 s each on 16 vCPUs (AMD EPYC, Intel Xeon).", "ωB97M-V single points on 9 structures in the DFT code, with a search for lower electronic states, 2 runs (130 to 134 atoms): 8,200 to 8,496 s each on 16 vCPUs (AMD EPYC, Intel Xeon).", "r²SCAN+rVV10 force constants by finite differences in the DFT code, 3 runs (130 to 134 atoms): 731 to 938 s each on 16 vCPUs (AMD EPYC, Intel Xeon).", "r²SCAN+rVV10 force constants by finite differences in the DFT code (13 atoms): 432 s on 8 vCPUs (AMD EPYC)."]}